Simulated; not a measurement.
{"formula": "La2Ni2Al", "space_group": "Immm", "property": "Bader charges", "method": {"name": "r²SCAN, with Bader's analysis of the density", "program": "our DFT code", "known_error": "In our tests on over 100 crystals, our DFT code's and VASP's mean charges of an element differed by 0.01 e in the median, and by about 0.3 e at most, in perchlorates, where our DFT code's match a calculation with all the electrons."}, "notes": ["A Bader charge is not an oxidation state: in a salt it's usually smaller, and in an alloy it also counts how the atoms share the space.", "Our own script averages the atoms' charges, and gives any maximum of the density on a bond between two like atoms of a non-metal or metalloid to those atoms.", "Electrons between the atoms, as in an electride, count as an atom's unless the density has a maximum there."], "caution": "The crystal's structure or ground state is in some doubt; see the notes after the results.", "structure": {"cell": {"a": 4.335, "b": 5.546, "c": 8.673}, "sites": [["La", "4i", 0, 0, 0.2998], ["Ni", "4g", 0, 0.2499, 0], ["Al", "2b", 0, 0.5, 0.5]], "relaxed_in": "r²SCAN", "starting_structure": "a calculated one from the Alexandria database"}, "values": {"mean_charges_e": {"La": 1.14, "Ni": -1.24, "Al": 0.2}, "mean_basin_volumes_Å3": {"La": 23.0, "Ni": 20.3, "Al": 17.6}}, "ground_state": {"method": "r²SCAN", "program": "our DFT code", "energy_above_hull_meV_per_atom": 24, "magnetic_order": "none"}, "notes_on_the_results": {"notes": ["The remaining notes are on the crystal's structure and ground state.", "Learned potentials relaxed some other structures of this formula and put them higher, and DFT didn't calculate them, so one may still be lower."]}, "run_times": {"this_property": ["Our DFT code, r²SCAN single point with Bader charges (5 atoms, 864 k-points): 23 s on 4 vCPUs (AMD EPYC)."]}}